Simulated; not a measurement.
{"formula": "Zr2CP", "space_group": "R-3m", "property": "electric field gradients and quadrupole couplings", "method": {"name": "r²SCAN", "program": "dft", "known_error": "In our tests on 74 crystals, 83 quadrupole couplings of various elements lay typically 10% from the measured ones, and within 25% four times in five, though small ones can be far off."}, "notes": ["The gradients are for atoms at rest. Vzz is the tensor's principal value of largest size. A coupling is the size of eQVzz/h, for the isotope's tabulated quadrupole moment Q (Stone, IAEA, INDC(NDS)-0833, 2021)."], "caution": "Some of these results are doubtful; see the notes after them.", "structure": {"cell": {"a": 3.487, "c": 17.901}, "sites": [["Zr", "6c", 0, 0, 0.2622], ["C", "3a", 0, 0, 0], ["P", "3b", 0, 0, 0.5]], "relaxed_in": "r²SCAN", "starting_structure": "a calculated one from the Alexandria database"}, "values": {"sites": {"Zr": {"Vzz_1e21_V_per_m2": 1.0, "asymmetry": 0.0, "Vzz_axis": "along c", "isotope": "91Zr", "quadrupole_coupling_size_MHz": 4.27, "highest_NQR_line_MHz": 1.28}, "C": {"Vzz_1e21_V_per_m2": 0.03}, "P": {"Vzz_1e21_V_per_m2": -0.73, "asymmetry": 0.0}}}, "ground_state": {"method": "r²SCAN", "program": "dft", "energy_above_hull_meV_per_atom": 51, "magnetic_order": "none"}, "notes_on_the_results": {"notes": ["At C and P, a coarser mesh of k-points may change the gradient by up to a quarter, or by 0.04 × 10²¹ V/m² where it is small.", "At C the asymmetry comes out as 0.00. Only Vzz is given as a value, and it shows only that the gradient is near zero, since in a metal so small a one may be mostly the k-mesh's noise."]}, "run_times": {"this_property": ["r²SCAN single point with electric field gradients (4 atoms, 16,384 k-points): 14 s on 16 vCPUs (Intel Xeon).", "r²SCAN single point with electric field gradients (4 atoms, 6,912 k-points): 32 s on 4 vCPUs (Intel Xeon).", "Together these used 5.9 vCPU-minutes."]}}